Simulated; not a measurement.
{"formula": "LuV0.75Mn0.25O3", "space_group": "Pnma", "property": "random alloy", "of": {"alloy": "LuV1-xMnxO3", "x": 0.25}, "method": {"name": "r²SCAN+U (U = 1 eV on V and 1.7 eV on Mn) on a special quasirandom cell of 80 atoms, at 0 K and without the entropy of mixing; the gap is HSE06's without spin–orbit coupling, from that cell's highest filled level to its lowest empty one", "program": "The DFT code, and icet 4.0 for the arrangement", "known_error": "In our tests on 44 magnetic insulators of 3d metals, HSE06 missed the measured gap, mostly an edge of absorption, by 0.7 eV on average, and was usually too wide."}, "notes": ["The gap is that of one small arrangement, whose outermost levels may lie on a few atoms, so it can differ in a larger cell.", "In our tests two codes' mixing energies differed by up to 1.3 meV per atom, which here would be 0.03 eV in the interaction parameter.", "HSE06 can hold up the moments of an open d shell, and open a false gap in a compound that is really a metal, or make a real gap far too wide.", "r²SCAN+U can choose the wrong magnetic order for an end member, or give one to a crystal that really has none.", "The cell holds only 4 Mn atoms, so it is a rough stand-in for a random alloy.", "The distances are means over each shared site's 6 nearest atoms.", "The formation energy is relative to hcp Lu (ferromagnetic in r²SCAN, unlike the real metal; the moments lower that metal by about 25 meV per Lu atom), V's fitted energy, Mn's fitted energy and O₂'s fitted energy."], "structure": {"cell": {"a": 5.597, "b": 7.555, "c": 5.202}, "sites": [["Lu", "4c", 0.0736, 0.25, 0.4778], [{"V": 0.75, "Mn": 0.25}, "4a", 0, 0, 0], ["O", "4c", 0.4501, 0.25, 0.6262], ["O", "8d", 0.1902, 0.5633, 0.6893]], "relaxed_in": "r²SCAN+U", "starting_structure": "one between the relaxed LuVO3 and LuMnO3, both begun in the structure of LuVO3, which is a calculated one from the Materials Project"}, "values": {"band_gap_eV": 1.36, "mixing_energy_meV_per_atom": 5.6, "interaction_parameter_eV_per_shared_site": 0.15, "formation_energy_eV_per_atom": -3.186, "net_spin_moment_μB_per_atom": 0.5, "mean_sizes_of_spin_moments_in_atomic_spheres_μB": {"V": 1.41, "Mn": 3.74}, "density_g_per_cm3": 8.3, "volume_Å3_per_atom": 11.0, "volume_above_vegards_law_percent": 0.3, "mean_nearest_neighbour_distances_Å": {"V–O": 2.01, "Mn–O": 2.07}}, "ground_state": {"method": "r²SCAN+U", "program": "dft", "energy_above_hull_meV_per_atom": 25}, "notes_on_the_results": {"notes": ["Among measured and predicted phases the hull is of Lu2O3 (Ia-3), MnV2O4 (I4_1/a), LuVO4 (I4_1/amd) and LuVO3 (Pnma), and lies 19 meV per atom below the end members in this structure, from which the mixing energy is taken.", "The cell's spins were started in the ferromagnetic order that was found for LuVO3, but any on Mn as they lie in LuMnO3, with its ions' orbitals filled as in the end members. No other start was tried, so a lower state may exist, and a real alloy's spins may be disordered. The mixing energy is taken from each end member's own lowest state, which for LuMnO3 is ferromagnetic.", "The structure is the supercell's average, in LuVO3's symmetry, and the atoms lie up to 0.16 Å from its sites. A learned potential took the relaxation's first steps, and DFT finished it."]}, "run_times": {"this_property": ["r²SCAN+U single point, 14 runs (20 atoms): from 8 s (24 k-points, spin-polarised, light settings) to 52 s (180 k-points, spin-polarised) on 4 vCPUs, summing to 6.1 min.", "r²SCAN+U single point, 17 runs (spin-polarised): from 15 s (20 atoms, 54 k-points, light settings) to 63 s (40 atoms, 96 k-points) on 16 vCPUs (AMD EPYC), summing to 8.3 min.", "r²SCAN+U search for the lowest filling of the orbitals, 4 runs (20 atoms, 18 k-points, spin-polarised, light settings): 22 s to 14 min each on 4 vCPUs, summing to 16 min.", "r²SCAN+U relaxation (20 atoms, 90 k-points, spin-polarised, 9 steps): 2.0 min on 4 vCPUs (AMD EPYC 9R45).", "r²SCAN+U relaxation, 2 runs (spin-polarised, 4 steps): 45 s (20 atoms, 192 k-points) and 65 s (40 atoms, 3×3×3 k-mesh) on 16 vCPUs (AMD EPYC).", "r²SCAN+U single point with band energies, 3 runs (20 atoms, 192 k-points, spin-polarised): from 30 s (bands at 7 k-points) to 2.5 min (bands at 74 k-points) on 4 vCPUs, summing to 4.3 min.", "The learned potential PET-OMat, first guess at the structure, which DFT may not use (20 atoms): 12 s on 4 vCPUs (Intel Xeon).", "r²SCAN+U single point, 8 runs (20 atoms, spin-polarised): from 14 s (24 k-points, light settings) to 33 s (96 k-points, light settings) on 4 vCPUs (AMD EPYC), summing to 3.4 min.", "r²SCAN+U single point, 24 runs (spin-polarised): from 11 s (20 atoms, 96 k-points, light settings) to 15 min (80 atoms, 48 k-points) on 16 vCPUs, summing to 25 min.", "r²SCAN+U relaxation, 4 runs (spin-polarised): from 28 s (20 atoms, 96 k-points, 6 steps) to 17 min (80 atoms, 3×3×3 k-mesh, 7 steps) on 16 vCPUs (AMD EPYC), summing to 19 min.", "r²SCAN+U single point with band energies, 6 runs (spin-polarised): from 17 s (20 atoms, 192 k-points, bands at 11 k-points) to 22 min (80 atoms, 48 k-points, bands at 60 k-points) on 16 vCPUs (AMD EPYC), summing to 54 min.", "The learned potential PET-OMat, relaxations of the shaken end members, with the choice of their supercell (80 atoms): 30 s on 4 vCPUs (Intel Xeon).", "icet and the learned potential PET-OMat, search for a special quasirandom structure, and its relaxation to start DFT from (80 atoms): 40 s on 4 vCPUs (Intel Xeon).", "r²SCAN+U relaxation, unconverged, 2 runs (80 atoms, 3×3×3 k-mesh, spin-polarised): 25 min (6 steps) and 35 min (7 steps) on 16 vCPUs (AMD EPYC).", "HSE06 single point with band energies (80 atoms, 8 k-points, bands at 2 k-points, spin-polarised): 6.5 min on 32 vCPUs (AMD EPYC).", "Together these used 50 vCPU-hours.", "Its runs, timed or not, include those on its pure end members."]}}